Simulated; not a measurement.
{"formula": "Ba2Ag3Zn", "space_group": "Fmmm", "property": "plasma frequency and Fermi velocity", "method": {"name": "r²SCAN", "program": "The DFT code and BoltzTraP2 26.3.1", "known_error": "In our tests on 28 metals, its plasma frequencies missed the measured ones by 13% in the median and were mostly too high, most of all in the magnets Fe and FeSn, at 1.7 and 2.6 times the measured."}, "notes": ["BoltzTraP2 interpolated the bands from 1797 irreducible k-points. The sums over the Fermi surface are at 300 K, without spin–orbit coupling. The plasma frequency is Drude's, unscreened. All electrons are taken to have one mean free path λ, which isn't calculated. Correlations that make electrons heavier are left out."], "structure": {"cell": {"a": 8.98, "b": 9.52, "c": 16.514}, "sites": [["Ba", "8f", 0.25, 0.25, 0.25], ["Ba", "8g", 0.2474, 0, 0], ["Ag", "8i", 0, 0, 0.1712], ["Ag", "16m", 0, 0.2426, 0.4146], ["Zn", "8i", 0, 0, 0.3335]], "relaxed_in": "r²SCAN", "starting_structure": "a calculated one from the Alexandria database"}, "values": {"plasma_frequency_eV": 3.78, "rms_fermi_velocity_1e5_m_per_s": 4.88, "resistivity_times_mean_free_path_1e-16_ohm_m2": 19.0, "lowest_plasma_frequency_eV": 2.93, "highest_plasma_frequency_eV": 4.36, "resistivity_times_mean_free_path_along_best_axis_1e-16_ohm_m2": 15.0, "resistivity_times_mean_free_path_along_worst_axis_1e-16_ohm_m2": 27.7}, "ground_state": {"method": "r²SCAN", "program": "dft", "energy_above_hull_meV_per_atom": 12, "magnetic_order": "none"}, "notes_on_the_results": {"notes": ["The plasma frequency is 4.36 eV along c, 3.92 along b and 2.93 along a, with a root mean square of 3.78. On their own k-mesh, these sums have 0.68 states per eV and atom at the Fermi level.", "The resistivity times λ is 15.0 × 10⁻¹⁶ Ω m² along c, 18.1 along b and 27.7 along a, with a harmonic mean of 19.0."]}, "run_times": {"this_property": ["r²SCAN single point with band energies, 10 runs (12 atoms, 128 k-points): from 13 s (bands at 50 k-points) to 71 s (bands at 898 k-points) on 16 vCPUs (AMD EPYC), summing to 5.5 min.", "BoltzTraP2, band interpolation and Boltzmann transport, 5 runs (12 atoms): from 4 s (5 bands, 50 irreducible k-points) to 17 s (6 bands, 1,797 irreducible k-points) on 4 vCPUs (AMD EPYC), summing to 35 s.", "Together these used 91 vCPU-minutes."]}}